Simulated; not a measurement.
{"formula": "Y2Rh2Sn", "space_group": "C2/c", "property": "optical response and colour of a metal", "method": {"name": "r²SCAN", "program": "dft", "known_error": "In our tests on 21 metals, its reflectance near 633 nm missed the measured one by 4 percentage points in the median, but by 19 to 28 in copper, TiN and AuAl₂, and in an earlier test by 38 in VN."}, "notes": ["The spectrum is that of independent particles, without local fields or spin–orbit coupling. The free electrons' damping isn't calculated, but taken as 0.1 eV. The transitions between bands are smeared by 0.1 eV, and their lifetimes, which would smooth peaks and dips, are left out.", "A reflectance is a flat surface's at normal incidence, and the colour is that of its mirror reflection in daylight. They and ε are means over polarisations. The film is free-standing and has that mean ε, and the sunlight is AM1.5G. The sphere is far smaller than the wavelength, and a value for a range is a mean over photon energy.", "The lowest plasmon is taken as the first energy at which ε₁ rises through zero with an ε₂ under 2, or under 5 if that zero is sharp. The strongest peak of energy loss can lie far higher. Over 8 eV ε₁ often grazes zero, so the plasmon can be many eV wide, and another zero could have counted. Its energy hasn't been tested against measurement."], "structure": {"cell": {"a": 10.088, "b": 5.47, "c": 7.995, "beta": 105.08}, "sites": [["Y", "8f", 0.1479, 0.1592, 0.1489], ["Rh", "8f", 0.1366, 0.3598, 0.502], ["Sn", "4e", 0, 0.6628, 0.25]], "relaxed_in": "r²SCAN", "starting_structure": "a calculated one from the Alexandria database"}, "values": {"unscreened_plasma_energy_of_free_electrons_eV": 2.94, "least_unscreened_plasma_energy_over_polarisations_eV": 2.24, "polarisation_of_plasmon_and_onset": "in the direction in which the crystal conducts best", "lowest_plasmon_eV": 13.05, "interband_onset_eV": null, "reflectance_percent": {"450 nm": 49, "550 nm": 50, "633 nm": 52, "650 nm": 53}, "permittivity_at_633_nm": {"ε1": 0.16, "ε2": 18}, "interband_ε2": {"0.5 eV": 58, "0.75 eV": 46, "1 eV": 31, "1.25 eV": 25, "1.5 eV": 23, "2 eV": 17, "3 eV": 13, "5 eV": 8.0}, "colour_CIELAB": {"L*": 76, "a*": 0, "b*": 2, "C*": 2}, "sunlight_absorbed_by_an_opaque_piece_percent": 44, "daylight_through_a_10_nm_film_percent": 27, "width_of_hyperbolic_range_eV": 0.0, "absorption_of_a_small_sphere_in_water_um2_per_um3": {"400 to 700 nm": 16, "700 to 1350 nm": 5.7}, "mean_interband_ε2_from_800_to_2500_nm": 35}, "ground_state": {"method": "r²SCAN", "program": "dft", "energy_above_hull_meV_per_atom": 11, "magnetic_order": "none"}, "notes_on_the_results": {"notes": ["The free electrons' plasma energy is 2.94 eV (3.5 nearly perpendicular to the ab plane, 3.0 along b and 2.2 at 3° from a). The plasmon is given for light polarised in the direction in which the crystal conducts best. That polarisation's ε₁ first rises through zero at 3.06 eV, but with an ε₂ of 10 that is too damped to count as a plasmon. The lowest zero that is sharp, or has little loss, is the plasmon at 13.05 eV.", "For light polarised in the direction in which the crystal conducts best, the ε₂ of the transitions between bands is already over 1 at 0.3 eV, the lowest energy that is looked at, so no onset is given. A clear window, in which it stays under 1 just above the plasmon, is looked for only where the plasmon lies under 5 eV.", "At 633 nm, by axis, ε is −4.6 + 17i at 4° from c, 1.9 + 14i along b and 3.1 + 22i nearly perpendicular to the bc plane. Depending on the polarisation, the reflectance runs from 46 to 57%, a contrast of 11 points.", "The absorption of a small sphere of it in water has no strong, clear peak between 0.5 and 5 eV, but rises to 58 μm² per μm³ by 5 eV. The sphere's plasmon needs ε₁ near −3.5 and a small ε₂.", "From 0.96 eV to 3.44 eV, ε₁ is negative for one polarisation and positive for another, and that is the widest of several such stretches. But to count as hyperbolic it has to be larger in size than ε₂ in both, and no such range is 0.05 eV wide. Within that stretch it comes nearest at 1.31 eV, where ε is −8.6 + 28i at 13° from c and 6.7 + 21i at 28° from a."]}, "run_times": {"this_property": ["r²SCAN single point with independent-particle optics (10 atoms, 300 k-points, 150-point k-mesh for the optics, 172 bands, k·p interpolation between the k-points): 43 s on 16 vCPUs (AMD EPYC)."]}}